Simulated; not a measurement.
{"material": "amorphous Ti₅₁Al₂₆Nb₁₈Zr₅ oxide", "family": "optical oxide films and glasses", "design": {"base": "Ti", "second": "Al", "second_percent": 26, "third": "Zr", "third_percent": 5, "fourth": "Nb", "fourth_percent": 18}, "nominal_atomic_percent": {"Al": 8.78, "Nb": 6.08, "O": 66.22, "Ti": 17.23, "Zr": 1.69}, "method": "One cell of this glass, which learned potentials quenched from the melt and DFT then relaxed. One cell's values scatter about the glass's. Springs kept the hot anions from pairing. So fast a quench leaves more disorder than a real glass has, and the composition may really crystallise or unmix. VASP then calculated the cells in r²SCAN+rVV10 at one k-point, without spin. A cell counts as relaxed if no force is over 0.15 eV/Å. A learned potential proposes how the ions follow a strain or a field, and directions in which it slides are pinned. That can leave one cell's modulus a fifth too high. The moduli are Voigt's averages, an upper bound. Neighbours are counted within 1.32 times the cation's usual distance to its three nearest anions, and their means are over the cations. The mean bond length averages each kind of bond's median. The formation energy is from the elements' crystals and molecules, whose runs had their own cutoff and k-meshes, with no correction. The electrons' responses are plain r²SCAN's. The spectrum is of independent electrons on a finer mesh, with the empty bands raised by HSE06's shift. Tauc's line is fitted where α is 30,000 to 200,000 per cm, and no gap is given where it ends well below the cells' lowest transitions. The index is at 633 nm, from ε∞ in a finite field, with that spectrum's dispersion.", "check_against_measurements": {"summary": "Against measurements on dense films and bulk glasses of oxides and oxynitrides, this method's mean error, and its root-mean-square error in a change, were: density 1% low and 5% (45 cases); Young's modulus 18% low and 21% (29 cases); index 1% high and 3% (34 cases); dielectric constant κ 3% low and 37% (76 cases); Tauc gap 13% low and 23% (31 cases, and 1 with no value). Over amorphous materials of all sorts, they were 1% high and 2% for 50 bond lengths, and 1% high and 13% for 53 coordination numbers. No formation energy or thermal conductivity was compared.", "properties": {"density": {"bar": "met", "least_change_taken_as_resolved": "12%"}, "Young's modulus": {"bar": "missed, with an error in a change of 21% (23% among films), against a bar of 11% and 64% for predicting no change", "least_change_taken_as_resolved": "26%"}, "refractive index": {"bar": "missed, with an error in a change of 4.1% among films, against a bar of 3.5% and 19% for predicting no change", "least_change_taken_as_resolved": "7%"}, "dielectric constant κ": {"bar": "missed, with an error in a change of 37% (45% among films), against a bar of 15% and 90% for predicting no change", "least_change_taken_as_resolved": "57%"}, "Tauc gap": {"bar": "missed, with an error in a change of 23%, against a bar of 9% and 39% for predicting no change", "least_change_taken_as_resolved": "26%"}, "mean bond length": {"bar": "missed, with an error in a change of 2.7% among films, against a bar of 2% and 22% for predicting no change", "least_change_taken_as_resolved": "4%"}, "mean coordination number": {"bar": "missed, with an error in a change of 13% (15% among films), against a bar of 10% and 69% for predicting no change", "least_change_taken_as_resolved": "17%"}}}, "atoms_in_the_cell": {"Al": 8, "Nb": 6, "O": 65, "Ti": 17, "Zr": 2}, "density_g_per_cm3": 4.018, "youngs_modulus_gpa": 137.023, "mean_coordination": 5.455, "mean_bond_length_angstrom": 1.934, "formation_energy_ev_per_atom": -3.217, "static_dielectric_constant": 20.469, "refractive_index": 2.182, "tauc_gap_ev": 4.223, "bulk_modulus_gpa": 107.991, "shear_modulus_gpa": 53.171, "electronic_dielectric_constant": 4.527, "hse06_gap_between_levels_at_gamma_ev": 4.257, "failures": [], "structure_from_the_learned_potential": {"cubic_cell_side_angstrom": 10.513, "positions_angstrom": {"Al": [[2.724, 7.132, 1.62], [3.311, 9.911, 1.751], [6.71, 9.695, 1.935], [7.777, 0.548, 9.689], [0.941, 9.946, 7.389], [6.454, 3.967, 3.353], [10.343, 8.384, 3.116], [9.731, 0.289, 1.147]], "Nb": [[4.896, 4.564, 8.741], [9.748, 6.716, 6.821], [2.709, 8.713, 4.72], [2.801, 4.379, 3.611], [5.007, 1.785, 0.842], [1.113, 8.443, 10.201]], "O": [[3.155, 0.902, 0.505], [1.181, 3.02, 9.725], [3.54, 1.692, 7.798], [4.485, 9.905, 4.85], [3.11, 1.978, 5.255], [2.195, 10.121, 6.109], [5.823, 1.154, 5.963], [9.8, 7.714, 10.152], [6.228, 7.693, 8.602], [3.57, 7.584, 5.826], [6.628, 4.063, 5.167], [8.056, 3.487, 0.235], [5.048, 10.408, 1.692], [4.722, 4.624, 3.777], [3.109, 4.759, 5.607], [6.007, 6.698, 5.326], [5.46, 5.457, 10.194], [8.689, 7.214, 5.232], [4.934, 3.541, 6.874], [6.663, 8.635, 3.449], [6.672, 8.204, 0.745], [4.453, 6.65, 1.592], [8.479, 6.348, 8.119], [2.305, 0.122, 3.076], [7.991, 10.439, 0.917], [0.581, 10.032, 0.397], [6.871, 5.661, 2.775], [9.202, 3.356, 8.081], [4.212, 2.997, 10.041], [7.936, 6.114, 0.184], [2.931, 4.357, 8.362], [1.12, 3.645, 4.314], [0.914, 8.157, 4.49], [9.743, 10.006, 2.832], [10.008, 8.673, 6.988], [9.955, 5.068, 5.839], [10.134, 5.032, 10.003], [8.155, 9.432, 8.956], [2.86, 8.651, 0.566], [5.699, 2.935, 2.076], [8.673, 2.53, 5.551], [6.233, 1.285, 10.139], [1.986, 6.357, 10.393], [6.963, 0.553, 3.313], [3.262, 8.376, 2.94], [1.088, 2.954, 7.02], [0.25, 1.426, 4.696], [8.308, 10.439, 5.302], [4.878, 5.982, 7.455], [2.806, 2.801, 2.602], [1.453, 0.739, 8.681], [9.424, 1.264, 9.968], [7.612, 1.023, 7.889], [8.934, 7.346, 2.628], [8.089, 3.126, 3.071], [10.061, 1.84, 2.013], [0.746, 7.613, 1.745], [6.77, 8.987, 6.375], [0.782, 6.139, 7.834], [10.055, 4.916, 2.059], [4.472, 9.505, 7.515], [1.592, 8.712, 8.477], [10.05, 0.583, 7.305], [2.247, 5.765, 2.658], [6.759, 3.963, 8.421]], "Ti": [[9.701, 6.475, 1.159], [8.488, 10.005, 7.075], [7.388, 7.061, 4.035], [6.086, 6.447, 1.185], [5.347, 7.93, 6.993], [8.444, 4.577, 9.356], [9.189, 3.418, 1.65], [2.931, 3.214, 6.686], [2.613, 1.858, 9.527], [4.033, 0.387, 6.503], [10.4, 1.977, 8.619], [5.078, 5.092, 5.642], [6.356, 10.187, 4.834], [1.348, 5.138, 9.24], [10.383, 3.333, 5.683], [1.876, 1.656, 3.878], [7.693, 7.769, 9.605]], "Zr": [[7.033, 2.676, 6.783], [8.909, 1.223, 3.83]]}}, "structure_relaxed_by_dft": {"cubic_cell_side_angstrom": 10.51, "positions_angstrom": {"Al": [[2.723, 7.12, 1.618], [3.312, 9.891, 1.743], [6.709, 9.689, 1.932], [7.779, 0.551, 9.691], [0.935, 9.958, 7.374], [6.462, 3.964, 3.347], [10.338, 8.377, 3.114], [9.736, 0.296, 1.136]], "Nb": [[4.89, 4.557, 8.747], [9.754, 6.72, 6.81], [2.707, 8.717, 4.715], [2.823, 4.351, 3.588], [5.001, 1.778, 0.858], [1.119, 8.434, 10.186]], "O": [[3.15, 0.883, 0.499], [1.174, 3.023, 9.721], [3.533, 1.704, 7.789], [4.483, 9.909, 4.84], [3.112, 1.992, 5.245], [2.197, 10.131, 6.101], [5.809, 1.146, 5.973], [9.79, 7.704, 10.155], [6.242, 7.689, 8.604], [3.566, 7.583, 5.821], [6.621, 4.059, 5.162], [8.042, 3.492, 0.251], [5.044, 10.402, 1.702], [4.731, 4.631, 3.766], [3.117, 4.767, 5.591], [6.021, 6.703, 5.337], [5.451, 5.456, 10.199], [8.689, 7.239, 5.228], [4.918, 3.545, 6.869], [6.65, 8.629, 3.449], [6.675, 8.206, 0.745], [4.462, 6.662, 1.596], [8.486, 6.352, 8.11], [2.312, 0.096, 3.082], [7.999, 10.422, 0.918], [0.578, 10.02, 0.384], [6.889, 5.649, 2.773], [9.21, 3.376, 8.125], [4.204, 2.997, 10.046], [7.925, 6.117, 0.185], [2.919, 4.36, 8.345], [1.135, 3.66, 4.304], [0.909, 8.148, 4.49], [9.747, 10.004, 2.829], [9.996, 8.687, 6.982], [9.939, 5.072, 5.836], [10.122, 5.046, 10.042], [8.161, 9.437, 8.954], [2.864, 8.636, 0.551], [5.715, 2.924, 2.081], [8.671, 2.529, 5.564], [6.238, 1.28, 10.156], [1.984, 6.343, 10.391], [6.964, 0.546, 3.309], [3.257, 8.362, 2.93], [1.066, 2.972, 7.007], [0.254, 1.449, 4.69], [8.3, 10.439, 5.303], [4.872, 5.982, 7.464], [2.83, 2.758, 2.586], [1.448, 0.748, 8.668], [9.425, 1.271, 9.975], [7.616, 1.034, 7.895], [8.923, 7.356, 2.618], [8.096, 3.113, 3.076], [10.071, 1.841, 2.012], [0.753, 7.599, 1.752], [6.769, 8.998, 6.394], [0.761, 6.13, 7.857], [10.03, 4.923, 2.093], [4.47, 9.508, 7.526], [1.577, 8.722, 8.462], [10.044, 0.596, 7.297], [2.261, 5.715, 2.609], [6.753, 3.966, 8.416]], "Ti": [[9.708, 6.464, 1.161], [8.477, 9.995, 7.078], [7.395, 7.058, 4.028], [6.093, 6.449, 1.185], [5.343, 7.93, 7.006], [8.427, 4.575, 9.363], [9.192, 3.413, 1.653], [2.91, 3.239, 6.689], [2.608, 1.856, 9.528], [4.031, 0.392, 6.505], [10.393, 1.98, 8.605], [5.074, 5.103, 5.64], [6.353, 10.17, 4.829], [1.333, 5.118, 9.251], [10.373, 3.335, 5.648], [1.894, 1.637, 3.874], [7.709, 7.766, 9.608]], "Zr": [[7.007, 2.669, 6.773], [8.906, 1.214, 3.826]]}}, "run_times": ["melt and quench on the learned potential PET-MAD-S 1.6 (with VASP's single points, to correct its pressure), 6 runs (98 to 100 atoms): 4,086 to 12,830 s each on 4 vCPUs (AMD EPYC, Intel Xeon).", "r²SCAN+rVV10 relaxation in VASP, 6 runs (98 to 100 atoms): 491 to 3,725 s each on 16 vCPUs (AMD EPYC, Intel Xeon).", "r²SCAN response to a field in VASP, 4 runs (98 to 100 atoms): 1,771 to 2,126 s each on 16 vCPUs (AMD EPYC).", "r²SCAN+rVV10 force constants in VASP, 4 runs (98 to 100 atoms): 604 to 1,047 s each on 16 vCPUs (AMD EPYC, Intel Xeon).", "r²SCAN+rVV10 elastic constants in VASP, 6 runs (98 to 100 atoms): 1,105 to 2,037 s each on 16 vCPUs (AMD EPYC, Intel Xeon).", "HSE06 levels in VASP, 4 runs (98 to 100 atoms): 205 to 378 s each on 16 vCPUs (AMD EPYC, Intel Xeon).", "r²SCAN optical spectrum in VASP, 4 runs (98 to 100 atoms): 880 to 1,066 s each on 16 vCPUs (AMD EPYC)."]}